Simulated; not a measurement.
{"formula": "MoO2Br2", "space_group": "Cc", "property": "Seebeck coefficient against doping and temperature", "of": {"carriers": "electrons"}, "method": {"name": "Boltzmann equation at a constant relaxation time, on r²SCAN's bands with spin–orbit coupling and without rVV10", "program": "The DFT code and BoltzTraP2 26.3.1", "known_error": "In our only tests with gaps over 1 eV in r²SCAN, on three oxides and TiCoSb, whose gaps reach 2.2 eV, it fell short of all 14 measured coefficients, typically by a third."}, "notes": ["BoltzTraP2 interpolated the bands from 378 k-points that symmetry leaves distinct, and misses further points near the edges by about 2 meV.", "Each mass is that of one parabolic band with as many electrons and the same conductivity or Seebeck coefficient.", "While one sign of carrier conducts, the coefficient depends on how the relaxation time changes with energy, and not on its length. The second set of values has scattering in proportion to the density of states, which in doped crystals missed measurements by more, nearly always falling short, and sometimes had the wrong sign.", "Doping only moves the Fermi level in the static crystal's bands, which is crude at 10²¹ per cm³. Phonon drag and polarons are left out, and whether the crystal can be so doped or so heated isn't calculated.", "The remaining notes are on the crystal's structure and ground state.", "The gap in r²SCAN+rVV10 is typically 20 to 30% too narrow, by our tests."], "caution": "Some of these results are doubtful; see the notes after them.", "values": {"net_doping_per_cm3": [1e+18, 1e+19, 1e+20, 1e+21], "seebeck_coefficient_microvolt_per_K": {"300 K": [-581, -382, -184, -44], "600 K": [-659, -461, -266, -119], "900 K": [-729, -540, -345, -180]}, "seebeck_coefficient_with_scattering_by_density_of_states_microvolt_per_K": {"300 K": [-566, -369, -173, 54], "600 K": [-616, -417, -218, -18], "900 K": [-658, -465, -267, -78]}, "seebeck_coefficient_by_axis_microvolt_per_K": {"best conducting": {"300 K": [-577, -378, -179, -41], "600 K": [-652, -454, -259, -114], "900 K": [-721, -530, -335, -169]}, "second": {"300 K": [-592, -394, -196, -41], "600 K": [-669, -471, -275, -120], "900 K": [-747, -554, -360, -195]}, "third": {"300 K": [-576, -383, -249, -216], "600 K": [-877, -679, -482, -257], "900 K": [-737, -680, -482, -269]}}, "conductivity_over_relaxation_time_1e18_per_ohm_m_s": {"300 K": [0.026, 0.26, 2.6, 14], "600 K": [0.02, 0.2, 1.9, 13], "900 K": [0.014, 0.14, 1.4, 11]}, "conductivity_over_relaxation_time_by_axis_1e18_per_ohm_m_s": {"best conducting": {"300 K": [0.058, 0.57, 5.6, 28], "600 K": [0.042, 0.42, 4.0, 26], "900 K": [0.029, 0.29, 2.8, 22]}, "second": {"300 K": [0.02, 0.2, 2.0, 14], "600 K": [0.017, 0.17, 1.6, 12], "900 K": [0.013, 0.13, 1.2, 10]}, "third": {"300 K": [0.00018, 0.0017, 0.014, 0.71], "600 K": [0.00045, 0.0045, 0.049, 0.87], "900 K": [0.00082, 0.0076, 0.079, 0.95]}}, "undoped_seebeck_coefficient_microvolt_per_K": {"900 K": -47}, "undoped_seebeck_coefficient_with_scattering_by_density_of_states_microvolt_per_K": {"900 K": -269}, "undoped_seebeck_coefficient_by_axis_microvolt_per_K": {"best conducting": {"900 K": -141}, "second": {"900 K": -360}, "third": {"900 K": 839}}, "undoped_conductivity_over_relaxation_time_1e18_per_ohm_m_s": {"900 K": 0.0019}, "undoped_conductivity_over_relaxation_time_by_axis_1e18_per_ohm_m_s": {"best conducting": {"900 K": 0.0036}, "second": {"900 K": 0.0013}, "third": {"900 K": 0.00085}}, "undoped_carriers_of_each_sign_per_cm3": {"900 K": 7.2e+16}, "fermi_level_above_the_conduction_band_bottom_eV": {"300 K": [-0.12, -0.06, 0.01, 0.16], "600 K": [-0.29, -0.17, -0.04, 0.12], "900 K": [-0.49, -0.32, -0.13, 0.07]}, "conductivity_mass_in_electron_masses": {"300 K": [1.1, 1.1, 1.1, 2.0], "600 K": [1.4, 1.4, 1.5, 2.2], "900 K": [2.0, 2.0, 2.1, 2.6]}, "seebeck_mass_in_electron_masses": {"300 K": [2.0, 2.0, 1.8, 1.5], "600 K": [1.8, 1.8, 1.8, 2.2], "900 K": [2.2, 2.2, 2.3, 2.7]}, "highest_power_factor_over_relaxation_time_1e10_W_per_m_K2_s": {"300 K": 8.7, "600 K": 18, "900 K": 35}, "doping_at_that_power_factor_per_cm3": {"300 K": 1e+20, "600 K": 1e+21, "900 K": 1e+21}, "seebeck_coefficient_at_that_power_factor_microvolt_per_K": {"300 K": -177, "600 K": -119, "900 K": -180}, "gap_of_these_bands_eV": 1.39}, "structure": {"cell": {"a": 15.43, "b": 3.91, "c": 7.65, "beta": 104.21}, "sites": [["Mo", "4a", 0, 0.0686, 0], ["O", "4a", 0, 0.0111, 0.7742], ["O", "4a", 0, 0.4927, 0.5197], ["Br", "4a", 0.1611, 0.0198, 0.6227], ["Br", "4a", 0.3389, 0.4805, 0.9632]], "relaxed_in": "r²SCAN+rVV10", "starting_structure": "a calculated one from the Materials Project"}, "ground_state": {"method": "r²SCAN+rVV10", "program": "dft", "energy_above_hull_meV_per_atom": 0, "magnetic_order": "none"}, "notes_on_the_results": {"notes": ["The bands have a gap of 1.39 eV, against a gap of 1.52 eV without spin–orbit coupling.", "Within 0.3 eV of their bottom, the conduction bands have minima at the zone-boundary point k = (1, 0, 0) (one valley), at a point near k = (0, 0.08, 0) (one valley, in one spin–orbit branch, 0.16 eV higher) and at Γ (one valley, in one spin–orbit branch, 0.18 eV higher). Here k is in the reciprocal axes of the conventional cell. Valleys with a barrier of under 15 meV between them count as one. Where the coupling parts the spins, a valley that is named for a point may lie beside it.", "The undoped values hang on the gap, and the coefficient above all on the assumption that electrons and holes have the same relaxation time. At 900 K they hold only for a perfect crystal, since a real one's defects can outnumber so few carriers. At 300 and 600 K the gap is too wide for the sums to give them.", "The values without an axis are for grains of all orientations side by side. In so low a symmetry the axes are the conductivity's principal ones, which are found anew at each doping and temperature. It can conduct under 5% as well along the third as it does at best, so the coefficient there is of little use, and a few carriers of the other sign can set it.", "The highest power factor is sought among the dopings of 10¹⁷ to 10²¹ per cm³ that give the coefficient the carriers' own sign, and leave the Fermi level within 0.5 eV of the gap. At 600 and 900 K it is still rising at one of those limits."]}, "run_times": {"this_property": ["r²SCAN single point, 2 runs (10 atoms): 7 s (36 k-points) and 16 s (160 k-points) on 4 vCPUs (AMD EPYC).", "r²SCAN single point with band energies (10 atoms, 36 k-points, bands at 109 k-points): 9 s on 16 vCPUs (AMD EPYC).", "r²SCAN single point with band energies (10 atoms, 36 k-points, bands at 32 k-points): 14 s on 4 vCPUs (AMD EPYC).", "r²SCAN+SOC single point with band energies, 3 runs (10 atoms, 36 k-points): from 17 s (bands at 50 k-points) to 47 s (bands at 200 k-points) on 16 vCPUs (AMD EPYC), summing to 89 s.", "BoltzTraP2, band interpolation and Boltzmann transport (10 atoms, 28 bands, 378 irreducible k-points): 11 s on 4 vCPUs (AMD EPYC).", "BoltzTraP2, band interpolation and search for valleys (10 atoms, 28 bands, 378 irreducible k-points): 5 s on 4 vCPUs (AMD EPYC).", "Together these used 30 vCPU-minutes."]}}